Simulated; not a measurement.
{"series": "AlN with 8 X on cation sites and 8 Zr on cation sites, in a cell of 48 formula units, as a film at -3% strain", "what_changes": "the element X", "about": "These values are gathered from the members' own records, and the series may have further members that aren't given here. A pair of members is compared in the methods that have both. The methods disagree on it if two put it in opposite orders, each by more than any stated margin, and it's otherwise too close to tell if one is within that margin. Signs are counted likewise. A percentage is null where the mean size is within the margin. Agreement between methods doesn't show that they're right.", "quantities": [{"quantity": "the wurtzite phase's gap, in eV", "methods_and_checks": ["DFT, from structures that the learned potential PET-MAD proposed. Each semilocal functional has its own relaxations, and any other method is a single point on those of r²SCAN+rVV10. A film is a bulk cell, strained from its own composition's stress-free wurtzite phase. The gap counts a defect's level. The nearest checks against measurements follow. The HSE06 gap, against AlScN, AlBN, AlYN and ZnMgO films: 12% off on 13 values (mark 10%); the changes are 39% off; 7 of 8 go the right way. This missed our marks."], "members": [{"member": "Mg", "r²SCAN+rVV10": 2.41, "r²SCAN": 2.42, "PBEsol": 2.04, "LDA": 2.03, "HSE06": 3.17}, {"member": "Ca", "r²SCAN+rVV10": 1.96, "r²SCAN": 1.97, "PBEsol": 1.63, "LDA": 1.6, "HSE06": 2.71}, {"member": "Zn", "r²SCAN+rVV10": 2.04, "r²SCAN": 2.06, "PBEsol": 1.7, "LDA": 1.67, "HSE06": 2.81}], "agreement": {"margin": 0.03, "all methods": {"on_each_member's_sign": {"agree": 3, "disagree": 0}, "on_each_pair's_order": {"agree": 3, "disagree": 0}}, "r²SCAN against r²SCAN+rVV10": {"on_each_member's_sign": {"agree": 3, "disagree": 0}, "on_each_pair's_order": {"agree": 3, "disagree": 0}, "mean_difference": 0.0133, "mean_absolute_difference_as_percent_of_the_mean_size": 0.6, "mean_absolute_difference_in_changes_between_members_as_percent_of_their_mean_size": 2.2}, "PBEsol against r²SCAN+rVV10": {"on_each_member's_sign": {"agree": 3, "disagree": 0}, "on_each_pair's_order": {"agree": 3, "disagree": 0}, "mean_difference": -0.347, "mean_absolute_difference_as_percent_of_the_mean_size": 16.2, "mean_absolute_difference_in_changes_between_members_as_percent_of_their_mean_size": 8.9}, "LDA against r²SCAN+rVV10": {"on_each_member's_sign": {"agree": 3, "disagree": 0}, "on_each_pair's_order": {"agree": 3, "disagree": 0}, "mean_difference": -0.37, "mean_absolute_difference_as_percent_of_the_mean_size": 17.3, "mean_absolute_difference_in_changes_between_members_as_percent_of_their_mean_size": 4.4}, "HSE06 against r²SCAN+rVV10": {"on_each_member's_sign": {"agree": 3, "disagree": 0}, "on_each_pair's_order": {"agree": 3, "disagree": 0}, "mean_difference": 0.76, "mean_absolute_difference_as_percent_of_the_mean_size": 35.6, "mean_absolute_difference_in_changes_between_members_as_percent_of_their_mean_size": 4.4}}}, {"quantity": "the barrier to uniform reversal by the layered hexagonal structure, in meV per formula unit", "methods_and_checks": ["DFT, from structures that the learned potential PET-MAD proposed. Each semilocal functional has its own relaxations, and any other method is a single point on those of r²SCAN+rVV10. A film is a bulk cell, strained from its own composition's stress-free wurtzite phase. A barrier is its top over the starting state, so it leaves out the larger climb from any lower structure on the way. Barriers have no measured values. The nearest checks against measurements follow, for r²SCAN+rVV10. The steepest slope of a uniform reversal's energy against its polarisation, in stress-free cells, against alloy films' coercive fields: 4.0 times as large on 9 values (mark 50%). This missed our marks. In clamped AlScN it's 6 times. Films switch by nuclei and moving walls. That slope's relative changes, against those of coercive fields: the changes are 39% off; 12 of 14 go the right way. This met our marks."], "members": [{"member": "Mg", "r²SCAN+rVV10": 476.4, "r²SCAN": 478.6, "PBEsol": 436.0, "LDA": 442.8, "HSE06": 466.3}, {"member": "Ca", "note": "Its own record lists a doubt. A force of 0.06 eV/Å is left in the top of the route by the layered hexagonal structure.", "r²SCAN+rVV10": 449.3, "r²SCAN": 440.6, "PBEsol": 421.8, "LDA": 439.8, "HSE06": 438.5}, {"member": "Zn", "r²SCAN+rVV10": 509.5, "r²SCAN": 505.5, "PBEsol": 473.2, "LDA": 487.5, "HSE06": 505.0}], "agreement": {"margin": 2.0, "all methods": {"on_each_member's_sign": {"agree": 3, "disagree": 0}, "on_each_pair's_order": {"agree": 3, "disagree": 0}}, "r²SCAN against r²SCAN+rVV10": {"on_each_member's_sign": {"agree": 3, "disagree": 0}, "on_each_pair's_order": {"agree": 3, "disagree": 0}, "mean_difference": -3.5, "mean_absolute_difference_as_percent_of_the_mean_size": 1.0, "mean_absolute_difference_in_changes_between_members_as_percent_of_their_mean_size": 18.1}, "PBEsol against r²SCAN+rVV10": {"on_each_member's_sign": {"agree": 3, "disagree": 0}, "on_each_pair's_order": {"agree": 3, "disagree": 0}, "mean_difference": -34.7, "mean_absolute_difference_as_percent_of_the_mean_size": 7.3, "mean_absolute_difference_in_changes_between_members_as_percent_of_their_mean_size": 21.4}, "LDA against r²SCAN+rVV10": {"on_each_member's_sign": {"agree": 3, "disagree": 0}, "on_each_pair's_order": {"agree": 3, "disagree": 0}, "mean_difference": -21.7, "mean_absolute_difference_as_percent_of_the_mean_size": 4.5, "mean_absolute_difference_in_changes_between_members_as_percent_of_their_mean_size": 40.0}, "HSE06 against r²SCAN+rVV10": {"on_each_member's_sign": {"agree": 3, "disagree": 0}, "on_each_pair's_order": {"agree": 3, "disagree": 0}, "mean_difference": -8.47, "mean_absolute_difference_as_percent_of_the_mean_size": 1.8, "mean_absolute_difference_in_changes_between_members_as_percent_of_their_mean_size": 10.5}}}, {"quantity": "the barrier on the lowest free path found, in meV per formula unit", "methods_and_checks": ["DFT, from structures that the learned potential PET-MAD proposed. Each semilocal functional has its own relaxations, and any other method is a single point on those of r²SCAN+rVV10. A film is a bulk cell, strained from its own composition's stress-free wurtzite phase. A barrier is its top over the starting state, so it leaves out the larger climb from any lower structure on the way. On a free path the rows of atoms needn't reverse in step, so its barrier depends on the cell's size. The main method is r²SCAN+rVV10. The other methods have only the saddle that is highest in the main one. Barriers have no measured values. The nearest checks against measurements follow, for r²SCAN+rVV10. The steepest slope of a uniform reversal's energy against its polarisation, in stress-free cells, against alloy films' coercive fields: 4.0 times as large on 9 values (mark 50%). This missed our marks. In clamped AlScN it's 6 times. Films switch by nuclei and moving walls. That slope's relative changes, against those of coercive fields: the changes are 39% off; 12 of 14 go the right way. This met our marks."], "members": [{"member": "Mg", "r²SCAN+rVV10": 67.4, "r²SCAN": 65.2, "PBEsol": 65.2, "LDA": 66.8, "HSE06": 65.6}, {"member": "Ca", "r²SCAN+rVV10": 37.1, "r²SCAN": 33.8, "PBEsol": 39.7, "LDA": 40.7, "HSE06": 33.0}, {"member": "Zn", "r²SCAN+rVV10": 64.0, "r²SCAN": 59.7, "PBEsol": 62.2, "LDA": 64.4, "HSE06": 58.2}], "agreement": {"margin": 2.0, "all methods": {"on_each_member's_sign": {"agree": 3, "disagree": 0}, "on_each_pair's_order": {"agree": 3, "disagree": 0}}, "r²SCAN against r²SCAN+rVV10": {"on_each_member's_sign": {"agree": 3, "disagree": 0}, "on_each_pair's_order": {"agree": 3, "disagree": 0}, "mean_difference": -3.27, "mean_absolute_difference_as_percent_of_the_mean_size": 5.8, "mean_absolute_difference_in_changes_between_members_as_percent_of_their_mean_size": 6.9}, "PBEsol against r²SCAN+rVV10": {"on_each_member's_sign": {"agree": 3, "disagree": 0}, "on_each_pair's_order": {"agree": 3, "disagree": 0}, "mean_difference": -0.467, "mean_absolute_difference_as_percent_of_the_mean_size": 3.9, "mean_absolute_difference_in_changes_between_members_as_percent_of_their_mean_size": 15.8}, "LDA against r²SCAN+rVV10": {"on_each_member's_sign": {"agree": 3, "disagree": 0}, "on_each_pair's_order": {"agree": 3, "disagree": 0}, "mean_difference": 1.13, "mean_absolute_difference_as_percent_of_the_mean_size": 2.7, "mean_absolute_difference_in_changes_between_members_as_percent_of_their_mean_size": 13.9}, "HSE06 against r²SCAN+rVV10": {"on_each_member's_sign": {"agree": 3, "disagree": 0}, "on_each_pair's_order": {"agree": 3, "disagree": 0}, "mean_difference": -3.9, "mean_absolute_difference_as_percent_of_the_mean_size": 6.9, "mean_absolute_difference_in_changes_between_members_as_percent_of_their_mean_size": 13.2}}}, {"quantity": "the polarisation that reverses by the layered hexagonal structure, in μC/cm²", "methods_and_checks": ["DFT, from structures that the learned potential PET-MAD proposed. Each semilocal functional has its own relaxations, and any other method is a single point on those of r²SCAN+rVV10. A film is a bulk cell, strained from its own composition's stress-free wurtzite phase. The nearest checks against measurements follow, for r²SCAN+rVV10. The polarisation, against the remanent one of AlScN, AlBN, AlYN, AlGdN, GaScN and ZnMgO films: 7% off on 15 values (mark 10%); the changes are 37% off; 6 of 6 go the right way. This met our marks."], "members": [{"member": "Mg", "r²SCAN+rVV10": 132.7, "r²SCAN": 132.5, "PBEsol": 131.9, "LDA": 133.7}, {"member": "Ca", "r²SCAN+rVV10": 128.3, "r²SCAN": 127.9, "PBEsol": 127.6, "LDA": 129.4}, {"member": "Zn", "r²SCAN+rVV10": 135.9, "r²SCAN": 135.5, "PBEsol": 135.4, "LDA": 137.5}], "agreement": {"margin": 0.3, "all methods": {"on_each_member's_sign": {"agree": 3, "disagree": 0}, "on_each_pair's_order": {"agree": 3, "disagree": 0}}, "r²SCAN against r²SCAN+rVV10": {"on_each_member's_sign": {"agree": 3, "disagree": 0}, "on_each_pair's_order": {"agree": 3, "disagree": 0}, "mean_difference": -0.333, "mean_absolute_difference_as_percent_of_the_mean_size": 0.3, "mean_absolute_difference_in_changes_between_members_as_percent_of_their_mean_size": 2.6}, "PBEsol against r²SCAN+rVV10": {"on_each_member's_sign": {"agree": 3, "disagree": 0}, "on_each_pair's_order": {"agree": 3, "disagree": 0}, "mean_difference": -0.667, "mean_absolute_difference_as_percent_of_the_mean_size": 0.5, "mean_absolute_difference_in_changes_between_members_as_percent_of_their_mean_size": 3.9}, "LDA against r²SCAN+rVV10": {"on_each_member's_sign": {"agree": 3, "disagree": 0}, "on_each_pair's_order": {"agree": 3, "disagree": 0}, "mean_difference": 1.23, "mean_absolute_difference_as_percent_of_the_mean_size": 0.9, "mean_absolute_difference_in_changes_between_members_as_percent_of_their_mean_size": 7.9}}}]}